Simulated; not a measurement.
{"formula": "Hf3Pd4P4", "space_group": "Pm", "property": "orbital make-up of the electronic states", "method": {"name": "r²SCAN, with Löwdin's projections of the states", "program": "our DFT code", "known_error": "In our tests on 61 crystals, our DFT code and VASP agreed within 0.05 eV on a centre and 1 point on a share nine times in ten, but another choice of orbitals often changes a share by 10 to 60% of itself, and typically moves a centre by 0.1 eV, or by 0.3 for an early metal's d and 0.7 for a metal's p."}, "notes": ["Our DFT code projects the states on free atoms' orbitals, made orthogonal by Löwdin's method, and our own script averages over energy, so counts and shares are approximate.", "A shell's centre is the mean energy of the middle 80% of its filled states, over all its element's atoms, and its marks are the means around their 10% and 90% points. Its count includes its share of the bonds, so a formally empty shell has one too.", "Energies are from the Fermi level, and states are counted down to −12 eV, or −17 for Hf 5d and P 3p. A shell may have gaps between its marks, so its centre is a mean and needn't be a level. Weight in a distant band can pull a mark far out, and the centre too.", "Densities of states are of both spins, and are converged to about 5%, except beside narrow peaks and in dips. Those at the Fermi level are averaged over about 0.1 eV, so beside a steep edge they take in its tail.", "The rest of the states lies in shells that aren't named, such as most elements' outer s, or in no orbital, as between the atoms. Most metals' empty p shells aren't projected on, so their neighbours' counts and shares take in part of that weight.", "These states are calculated without spin–orbit coupling, which would split Hf 5d."], "structure": {"cell": {"a": 6.479, "b": 3.777, "c": 7.454, "beta": 90.57}, "sites": [["Hf", "1a", 0, 0, 0], ["Hf", "1a", 0.4969, 0, 0.1454], ["Hf", "1b", 0.5706, 0.5, 0.5149], ["Pd", "1a", 0.3893, 0, 0.766], ["Pd", "1a", 0.8895, 0, 0.3927], ["Pd", "1b", 0.1832, 0.5, 0.2729], ["Pd", "1b", 0.6768, 0.5, 0.8882], ["P", "1a", 0.2929, 0, 0.4533], ["P", "1a", 0.8014, 0, 0.7022], ["P", "1b", 0.2755, 0.5, 0.9545], ["P", "1b", 0.7854, 0.5, 0.202]], "relaxed_in": "r²SCAN", "starting_structure": "a calculated one from the Open Quantum Materials Database"}, "values": {"filled_shells": {"Hf 5d": {"electrons_per_atom": 3.1, "centre_eV": -3.51, "lower_mark_eV": null, "upper_mark_eV": -0.9}, "Pd 4d": {"electrons_per_atom": 9.2, "centre_eV": -4.05, "lower_mark_eV": -6.1, "upper_mark_eV": -1.8}, "P 3p": {"electrons_per_atom": 3.8, "centre_eV": -4.47, "lower_mark_eV": -6.9, "upper_mark_eV": -1.3}}, "states_at_the_fermi_level_per_eV_per_atom": 0.089, "mean_states_per_eV_per_atom_in_ranges_from_the_fermi_level": {"−1.5 to 0 eV": 0.42, "−0.3 to 0 eV": 0.097, "0 to 0.3 eV": 0.11, "0 to 1.5 eV": 0.4}, "shares_at_the_fermi_level_percent": {"Hf 5d": 47, "Pd 4d": 24, "P 3p": 23, "the rest": 7}, "states_at_the_fermi_level_per_eV_per_atom_of_its_element": {"Hf 5d": 0.15, "Pd 4d": 0.058, "P 3p": 0.055}}, "ground_state": {"method": "r²SCAN", "program": "our DFT code", "energy_above_hull_meV_per_atom": 10, "magnetic_order": "none"}, "notes_on_the_results": {"notes": ["Part of Hf 5d lies far down, among the s bands, which pull its lower mark down to −8.8 eV, so that isn't given as a value.", "Within 1.5 eV of the Fermi level the density of states, per eV and atom and averaged over about 0.1 eV, is highest (0.72) at −0.90 eV. Within 1.5 eV of the Fermi level it is lowest (0.072) at −0.10 eV."]}, "run_times": {"this_property": ["Our DFT code, r²SCAN single point with density of states (11 atoms, 300 k-points, 1,530-point k-mesh for the density of states): 89 s on 16 vCPUs (AMD EPYC)."]}}